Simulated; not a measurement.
{"film": "amorphous InGaZnO₄", "defect": "an oxygen vacancy", "method": "Plane-wave PAW DFT in VASP 6.6.1, with the potentials In_d, Ga_d_GW, Zn, O and H, at 450 eV, in a periodic amorphous cell of about 72 metal atoms, made self-consistent at the one k-point (¼, ¼, ¼). Each run begins with a rough one in PBEsol, which in a charged cell gives a BRMIX warning, as it starts from neutral atoms. Every run is a single point at a structure that r²SCAN relaxed in our DFT code, in a cell that a learned potential had quenched. A defect's structure is a minimum from a search about one site. It needn't be the lowest there, nor its charge the stable one. The cell has one defect for about 100 O, and a uniform background cancels any charge. Its O are matched to the perfect film's by the least movement, which also names any vacant site, and a distance from the defect is from the nearest of that site and its H. r²SCAN and LAK are meta-GGAs, and HSE06 is a screened hybrid. A quadrupole coupling, as NMR sees it, is C_Q = eQV_zz/h, where V_zz is the largest principal value in size of the electric field gradient at the nucleus, with the atoms at rest and no spin. η is that tensor's asymmetry, from 0 to 1, and near 1 the sign of C_Q means little. Q is 2.85783 for ²H, −25.58 for ¹⁷O, 772 for ¹¹⁵In, 107 for ⁷¹Ga and 122 for ⁶⁷Zn, in mb (Pyykkö, Mol. Phys. 116, 1328, 2018), the last good to 8%. The cores are frozen, so their polarisation is left out. The atoms described are any H, any hydroxyl's O, the nearest metal to any H on metal and, where electrons are trapped, the nearby metal or pair of metals whose spheres gain most s electrons in r²SCAN. Beside an H, those must also match the metals that hold the electrons in our DFT code. If that leaves no O or no metal, the most changed one is added, which is that within 4 Å whose 1s level the defect moves most, up or down. In, Ga and Zn count as bonded to O within 2.65, 2.35 and 2.5 Å, and to H within 2.45, 2.2 and 2.25, and H to O within 1.3.", "film's_making": "The film is modelled by 8 cubic, periodic and stoichiometric cells of 168 atoms, with no surface and no hydrogen of their own. A learned potential cooled each from a melt, at 10 K/ps from 1,900 to 700 K, at no pressure. r²SCAN relaxed the cells to zero pressure, though a cube keeps a shear stress of about 1 GPa, and aged them: it put a vacancy (neutral, and +2) or a proton at each O, or a hydride beside each metal atom, relaxed, undid that and relaxed again, and kept any form that was over 0.04 eV lower with no O–O or metal–metal bond. A wider search can still find lower ones. A sputtered or ALD film isn't made so, and its structure may differ.", "known_errors": "Against PySCF's r²SCAN with all electrons in 11 small molecules, the gradients at In, Ga and Zn were on average 10 to 12% too small with the usual potentials, and 2 to 4% with semicore ones, which free the next s and p shells. With either they were about 4% too small at O, and 3% too large at H. In four cells of amorphous InGaZnO₄, semicore potentials raised In's by 10%, Ga's by 9% and Zn's by 4%. No value here is corrected for that. In five defects' cells with the usual potentials, a cutoff of 600 eV or four k-points moved an element's in r²SCAN by under 1% on average. No larger cell was tried, and no second code has repeated a film.", "lab_check": "Against seven measured couplings of Zn, Ga and O in crystalline oxides and hydroxides, r²SCAN's median miss was 20%, which misses our bar of 15%, LAK's 20% and HSE06's 18%. r²SCAN's were 20 to 26% too small at three Ga, 43% at the one Zn, and up to 17% too large at three O. With semicore potentials, which we tried afterwards, its median miss was 18%. We found none at In or H, or in a film.", "series": "Quadrupole couplings: oxygen vacancies in amorphous InGaZnO₄", "cell": {"name": "cell 1, site 97", "atoms_with_no_defect": "In24 Ga24 Zn24 O96", "side_Å": 12.93, "film's_density_g/cm³": 5.84}, "charge": "+2", "metals_about_the_vacant_site_in_the_perfect_film": "InGa2Zn", "atoms_within_4_Å_of_the_defect_or_described_below,_by_their_numbers_in_this_cell,_xyz_in_Å": "the vacant site: 0.00 0.00 0.00; O 103: -0.80 -2.13 -0.06; Ga 32: 0.40 -1.73 1.47; In 6: -1.41 -0.81 -1.71; Ga 30: 2.17 -0.58 -1.18; O 104: 0.67 -1.37 -2.08; O 74: 2.55 0.66 0.17; O 128: 1.80 -2.07 0.27; Ga 45: 1.82 1.03 1.86; O 134: 0.96 -0.40 2.60; Zn 66: -1.12 2.37 1.19; O 152: -2.05 0.85 1.91; O 90: 0.88 2.55 1.46; O 142: -1.30 0.85 -2.93; O 141: -3.23 -0.35 -0.78; Zn 57: 0.80 -3.28 -0.95; O 148: -1.98 2.98 -0.38; O 80: 2.52 0.69 -2.53; Ga 28: -3.49 -0.05 1.08; O 149: 0.98 3.27 -1.35; O 146: -0.64 -2.74 2.56", "about_this_form": ["The perfect film here is a lower form of the cell, to which the search for this defect led."], "nuclei": [{"nucleus": "¹⁷O of atom 103", "is": "the most changed O within 4 Å", "neighbours_(and_how_many_O_each_metal_has)": "Ga at 1.98 Å (4 O), In at 2.13 Å (5 O), Zn at 2.16 Å (5 O), In at 2.20 Å (5 O)", "from_the_defect_Å": 2.27, "in_the_perfect_film": "Zn at 1.96 Å (5 O), In at 2.04 Å (5 O), In at 2.13 Å (6 O)", "moved_from_there_Å": 0.82, "in_the_perfect_film_in_r²SCAN": {"C_Q_MHz": 4.03, "η": 0.42}, "C_Q_MHz": {"r²SCAN": 3.24, "LAK": 3.2, "HSE06": 3.26}, "η": {"r²SCAN": 0.06, "LAK": 0.04, "HSE06": 0.13}}, {"nucleus": "¹¹⁵In of atom 6", "is": "the most changed metal within 4 Å", "neighbours": "O at 2.07, 2.09, 2.19, 2.20 and 2.21 Å; nearest metal In at 3.23 Å", "from_the_defect_Å": 2.36, "in_the_perfect_film": "O at 2.10, 2.13, 2.13, 2.23, 2.25 and 2.36 Å; nearest metal Ga at 3.24 Å", "moved_from_there_Å": 0.12, "in_the_perfect_film_in_r²SCAN": {"C_Q_MHz": 227, "η": 0.51}, "C_Q_MHz": {"r²SCAN": 296, "LAK": 291, "HSE06": 313}, "η": {"r²SCAN": 0.22, "LAK": 0.21, "HSE06": 0.21}}], "other_atoms_within_4_Å": {"columns": "the atom (and its neighbours), its distance from the defect in Å, C_Q in MHz in the perfect film in r²SCAN, the same here in r²SCAN, LAK and HSE06, and η here in r²SCAN", "rows": ["Ga 32 (4 O) 2.30 -19.8 38.2 38.1 39.6 0.22", "Ga 30 (5 O, was 6 O) 2.54 24.9 13.0 12.9 13.4 0.84", "O 104 (In2GaZn) 2.58 4.19 5.12 4.95 5.21 0.62", "O 74 (Ga3) 2.64 4.99 5.86 5.57 6.03 0.19", "O 128 (Ga3Zn) 2.75 -3.02 -3.08 -2.93 -3.18 0.56", "Ga 45 (4 O) 2.80 12.7 12.9 12.9 13.5 0.28", "O 134 (InGa2) 2.80 5.29 5.81 5.42 6.04 0.07", "Zn 66 (4 O) 2.88 20.0 33.7 34.4 34.1 0.29", "O 152 (InGaZn) 2.93 4.62 4.54 4.29 4.69 0.66", "O 90 (InGaZn2) 3.07 2.61 3.08 2.90 3.21 0.13", "O 142 (InGaZn) 3.32 5.35 5.23 4.82 5.48 0.35", "O 141 (In3Ga) 3.34 2.27 2.37 2.22 2.48 0.83", "Zn 57 (5 O) 3.51 -10.3 19.7 20.2 19.8 0.90", "O 148 (InGaZn) 3.60 5.45 4.67 4.39 4.88 0.70", "O 80 (InGa2) 3.64 5.06 5.08 4.77 5.29 0.50", "Ga 28 (5 O) 3.65 -14.7 -15.3 -15.3 -15.8 0.61", "O 149 (InGa2) 3.67 5.81 5.99 5.59 6.21 0.21", "O 146 (InGaZn) 3.80 5.26 4.46 -4.14 4.65 0.97"]}, "run_times": ["r²SCAN ground state, with core levels and field gradients, in VASP, 2 runs (167 to 168 atoms): 572 to 913 s each on 16 vCPUs (AMD EPYC, Intel Xeon).", "LAK ground state, with core levels and field gradients, in VASP (167 atoms): 763 s on 16 vCPUs (Intel Xeon).", "HSE06 ground state, with core levels and field gradients, in VASP (167 atoms): 2,874 s on 16 vCPUs (Intel Xeon)."]}